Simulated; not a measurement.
{"formula": "Ce7Rh3", "space_group": "P6_3mc", "property": "relaxed structure and formation energy", "method": {"name": "r²SCAN", "program": "dft", "known_error": "On alloys and other crystals with few anions or none in our tests, it missed measured formation enthalpies by 0.05 eV per atom and volumes by 1.5% on average. Its competing phases and elements may have used any of our builds. Put on one zero, their energies agreed within 0.13 meV per atom in nine of ten, but about one magnetic run in fifty ended in another state."}, "notes": ["A learned potential took the relaxation's first steps, and DFT finished it. No distortion of lower symmetry was looked for, except any that an order of spins or orbitals brings, so the crystal may be unstable against one.", "The hull is built from a list of measured and predicted phases of these elements, in the same method. Most of those were relaxed by a learned potential and then loosely by DFT, which in a few left the potential's cell as it was.", "In our tests the cohesive energies of 22 transition metals missed by 0.4 eV per atom on average, and a compound carries its elements' errors in proportion.", "The states at the Fermi level are averaged over about 0.1 eV.", "A label such as Ce1 counts that element's sites, in the structure's order.", "The formation energy is relative to fcc Ce and fcc Rh.", "Our list of phases has no other structure of this formula, so none was compared.", "r²SCAN leaves the 4f electron of trivalent Ce at the Fermi level, which can make an insulator a metal. A partly filled 4f shell has several states in r²SCAN, and a calculation can end in one that is up to 0.1 eV per atom above the lowest.", "r²SCAN can give a metal moments that are too large, or that the real one lacks, and can choose the wrong order.", "The moment on Ce is the spin alone, without the orbital moment, which opposes the spin and is usually larger."], "structure": {"cell": {"a": 9.817, "c": 6.454}, "sites": [["Ce", "2b", "1/3", "2/3", 0], ["Ce", "6c", 0.1252, 0.8748, 0.242], ["Ce", "6c", 0.4637, 0.5363, 0.5252], ["Rh", "6c", 0.1866, 0.8134, 0.7651]], "relaxed_in": "r²SCAN", "before_relaxation": {"source": "a calculated one from the Materials Project", "space_group": "P6_3mc", "cell": {"a": 9.814, "c": 6.137}, "sites": [["Ce", "2b", "1/3", "2/3", 0], ["Ce", "6c", 0.1284, 0.8716, 0.1959], ["Ce", "6c", 0.4615, 0.5385, 0.4837], ["Rh", "6c", 0.186, 0.814, 0.7395]]}}, "values": {"formation_energy_eV_per_atom": -0.487, "energy_above_hull_meV_per_atom": 0, "cohesive_energy_eV_per_atom": 4.9, "band_gap_eV": 0.0, "states_at_fermi_level_per_eV_per_atom": 1.74, "unenhanced_sommerfeld_coefficient_mJ_per_K2_per_mol_of_atoms": 4.1, "density_g_per_cm3": 7.95, "volume_Å3_per_atom": 26.94, "magnetic_order": "ferromagnetic", "kind_of_order_is_decided_in_this_method": true, "net_moment_μB_per_formula_unit": 7.97, "dimensions_of_bonding": 3, "is_polar": true, "nearest_neighbours_Å": {"Ce–Rh": 2.81}, "neighbours": {"Ce1": "3 Rh at 2.92 Å and 9 Ce (3 at 3.45, 3 at 3.78 and 3 at 3.87 Å)", "Ce2": "4 Rh (2 at 2.81, 1 at 3.25 and 1 at 3.53 Å, the nearest two 157° apart) and 11 Ce at 3.60 to 3.87 Å", "Ce3": "4 Rh (2 at 2.83 and 2 at 3.51 Å, the nearest two 100° apart) and 10 Ce at 3.45 to 3.84 Å", "Rh": "9 Ce at 2.81 to 3.53 Å"}, "lowest_mixture_of_other_formulas": [{"formula": "Ce4Rh3", "space_group": "I-43d", "share_of_atoms": 0.7, "formation_energy_eV_per_atom": -0.693, "structure_is_by_analogy": true}, {"formula": "Ce", "share_of_atoms": 0.3}], "energy_above_that_mixture_meV_per_atom": -2}, "measured": ["The measured magnetic order is ferromagnetic, at 4.2 K, from magnetisation curves, on a polycrystal (Tsutaoka et al., Acta Physica Polonica B, 2003).", "The measured Curie temperature is 6.8 K (quoted by Tsutaoka et al., Acta Physica Polonica B, 2003).", "A real order can be non-collinear, or repeat over a longer distance than any of the few arrangements that are calculated.", "Measured: Sommerfeld coefficient 112 mJ/(K²·mol of atoms) (Th7Fe3 type, high-temperature value, above magnetic transition).", "Measured: Sommerfeld coefficient 112 mJ/(K²·mol of atoms) (per Ce atom, from above the ordering temperature).", "Measured: band gap 0 eV (Th7Fe3 type, a metal, no gap)."], "notes_on_the_results": {"notes": ["The relaxed crystal is itself among the listed phases, one from the Materials Project, and the Materials Project or the COD lists a sample in its space group."]}, "run_times": {"relaxation_and_ground_state": ["r²SCAN single point, 2 runs (20 atoms): 43 s (96 k-points, light settings) and 1.8 min (36 k-points, spin-polarised) on 4 vCPUs (AMD EPYC).", "r²SCAN relaxation (20 atoms, 96 k-points, spin-polarised, 8 steps): 24 min on 16 vCPUs (AMD EPYC).", "r²SCAN relaxation, 3 runs (spin-polarised): from 61 min (20 atoms, 200 k-points, 8 steps) to 4.8 h (40 atoms, 40 k-points, 9 steps) on 32 vCPUs (AMD EPYC), summing to 7.4 h.", "r²SCAN single point, 11 runs (20 atoms, spin-polarised): from 4.6 min (96 k-points, light settings) to 65 min (288 k-points) on 16 vCPUs (AMD EPYC), summing to 3.2 h.", "r²SCAN single point (40 atoms, 48 k-points, spin-polarised, light settings): 2.4 h on 32 vCPUs (Intel Xeon).", "r²SCAN single point, with its SCF unconverged (40 atoms, 48 k-points, spin-polarised, light settings): 25 min on 16 vCPUs (AMD EPYC).", "r²SCAN single point, with its SCF unconverged, 2 runs (40 atoms, 144 k-points, spin-polarised): 58 to 83 min each on 32 vCPUs (AMD EPYC).", "r²SCAN relaxation, with its SCF unconverged, 3 runs (spin-polarised): from 11 min (20 atoms, 200 k-points) to 37 min (40 atoms, 40 k-points) on 16 vCPUs (AMD EPYC), summing to 64 min.", "r²SCAN single point, out of memory (40 atoms, 144 k-points, spin-polarised): 2 s on 32 vCPUs (Intel Xeon).", "r²SCAN single point with band energies, with its SCF unconverged (20 atoms, 288 k-points, bands at 68 k-points, spin-polarised): 52 min on 16 vCPUs (AMD EPYC).", "r²SCAN single point with band energies, 2 runs (20 atoms, 288 k-points, bands at 68 k-points, spin-polarised): 61 to 63 min each on 16 vCPUs (AMD EPYC).", "Together these used 515 vCPU-hours."]}}